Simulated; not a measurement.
{"property": "binding energies and charge levels of a defect pair", "host": "wurtzite ZnO", "formula": "ZnO", "space_group": "P6_3mc", "defect": "N on a site of O next to an interstitial Zn", "symbol": "N_O–Zn_i", "method": "The defects' values and the gaps are calculated by DFT, and not measured. The main ones are the hybrid HSE06's, with PBE0's and r²SCAN's beside them where those were obtained. The program is the DFT code, a plane-wave PAW code, at 420 eV, with one mean-value k-point in each supercell. In every functional the cell is held at r²SCAN's lattice, and the host's sites and the distances between them are r²SCAN's. At each charge r²SCAN relaxed many starts in the small cell (sites, bonds made or broken, spins and random moves), and the best of those in the main cell. HSE06 then relaxed the best few at the charges that might be stable, with further starts where a carrier might settle on one atom. PBE0, whose gap is wider, relaxed HSE06's lowest states again. Charged cells have Kumagai and Oba's correction (Phys. Rev. B 89, 195205), by our own code, with the static permittivity. Band edges are the perfect crystal's in the same functional, a hybrid's from a coarse mesh plus r²SCAN's change to a fine one, and they aren't shifted to the measured gap. As a check of the size, r²SCAN's lowest structures were relaxed again in the large cell. There is no spin–orbit coupling, dispersion term or vibrational energy. Each run's spin is collinear and fixed. Open shells with no net spin were tried only on dangling bonds in a covalent crystal, or where some moments had turned over by themselves. Holes on separate anions were mostly tried only with parallel spins, so their net spin is undecided.", "known_error": "Against 60 measured levels of pairs, most of them in Si and none a deep one in an oxide, this method's HSE06 missed by 0.09 eV on average and by at most 0.42, so close levels or spins may be in the wrong order, and 14 of the 60 came out metastable or at or beyond a band's edge. Against 18 measured binding energies HSE06 missed by 0.21 eV on average and by at most 0.74, nearly always binding too strongly. Other functionals' values weren't checked against measurements. Levels in wide-gap oxides and nitrides are probably less sure, since they move with the share of exact exchange. The large cell moved about 95% of r²SCAN's levels and bindings by 0.09 eV or less, though it tends to move a layered host's further. Searching 61 defects again, with three times the random moves, found a lower state in HSE06 for 5 of them, by 0.2 to 0.5 eV, and at 7 of 183 stable charges.", "definitions": "The two parts are nearest neighbours of their kinds of site, and an interstitial lies beside its partner or on an atom beside it. A binding energy is the separate parts' energy less the pair's, so it's positive where they attract. At a fixed charge the parts share it in the cheapest way that their counted states allow, which may leave a hole (h⁺) or an electron (e⁻) to the crystal. At a given Fermi level each has its own stable charge, and electrons come and go at that level. A neutral defect is the lowest of its neutral state and its charged ones with their carriers given to the crystal, at the band's edge or self-trapped. Each charge has the lowest sites, shape and spin that were found for it, so a level may join states on unlike sites. Levels are thermodynamic. Stable charges, structures and unlabelled values are HSE06's. A level at or just beyond an edge is of a localised state, and may lie inside the real gap, above all where HSE06's is too narrow. Another functional's values are for the same charges, from its own valence band, and may lie outside its own gap. They're left out where no such state was obtained in it, or its lowest isn't counted. A state isn't counted if a carrier has over 30% of its weight spread on the far half of the atoms, so shallow, hydrogen-like levels are missing, and such a donor or acceptor shows as charged across the gap. Nor is one in which the host breaks down at an extreme charge, by joining its anions with more holes than the parts bring or by further atoms leaving their sites, though most that have a milder charge's shape do count, as do most pairs with v_O at +2. Such states weren't searched in full. A state's energy is its cell's less the perfect cell's, with its electrons exchanged at the valence band's top and no reservoir for its atoms. Its nearest atoms are in Å from its middle. An atom's moment is the spin in its share of the cell, which can be a neighbour's dangling bond's. A small v is a vacancy.", "notes_with_values_in_HSE06_unless_they_name_another_method": ["Some of these results are doubtful; see the notes after them."], "band_gap_eV": {"HSE06": 2.53, "PBE0": 3.21, "r2SCAN": 1.24}, "binding_energies": {"at_fixed_charge": [{"reaction": "N_O(0) + Zn_i(+2) → N_O–Zn_i(+2)", "binding_eV": {"HSE06": 0.33, "PBE0": 0.33, "r2SCAN": 0.44}}, {"reaction": "N_O(-1) + Zn_i(+2) → N_O–Zn_i(+1)", "binding_eV": {"HSE06": 1.61, "PBE0": 1.61, "r2SCAN": 1.5, "r2SCAN_in_the_large_cell": 1.51}}], "by_fermi_level_in_HSE06": [{"fermi_level": "the valence band's top", "reaction": "N_O(+3) + Zn_i(+2) + 3 e⁻ → N_O–Zn_i(+2)", "binding_eV": {"HSE06": -1.14}}, {"fermi_level": "mid-gap", "reaction": "N_O(0) + Zn_i(+2) + e⁻ → N_O–Zn_i(+1)", "binding_eV": {"HSE06": 1.48}}, {"fermi_level": "the conduction band's bottom", "reaction": "N_O(-1) + Zn_i(+2) → N_O–Zn_i(+1)", "binding_eV": {"HSE06": 1.61}}], "between_neutral_defects_in_HSE06": {"binding_eV": {"HSE06": 2.75}, "with_their_carriers_in_the_crystal": ["N_O–Zn_i(+1)", "Zn_i(+2)"]}}, "stable_charges_in_HSE06": [2, 1], "charge_transition_levels": [{"transition": "(+2/+1)", "above_valence_band_eV": {"HSE06": 0.12, "PBE0": 0.49, "r2SCAN": -0.41}, "below_conduction_band_in_HSE06_eV": 2.41}], "parts_alone": {"N_O": {"stable_charges_in_HSE06": [3, 0, -1], "charge_transition_levels": [{"transition": "(+3/0)", "above_valence_band_eV": {"HSE06": 0.49, "PBE0": 0.86, "r2SCAN": -0.55, "r2SCAN_in_the_large_cell": -0.56}, "below_conduction_band_in_HSE06_eV": 2.04}, {"transition": "(0/-1)", "above_valence_band_eV": {"HSE06": 1.39, "PBE0": 1.76, "r2SCAN": 0.65, "r2SCAN_in_the_large_cell": 0.64}, "below_conduction_band_in_HSE06_eV": 1.14}], "levels_of_metastable_charges_between": [{"transition": "(+3/+2)", "above_valence_band_eV": {"HSE06": 0.79, "PBE0": 1.16}, "below_conduction_band_in_HSE06_eV": 1.74}, {"transition": "(+2/+1)", "above_valence_band_eV": {"HSE06": 0.33, "PBE0": 0.7}, "below_conduction_band_in_HSE06_eV": 2.2}, {"transition": "(+1/0)", "above_valence_band_eV": {"HSE06": 0.35, "PBE0": 0.72, "r2SCAN": -0.1, "r2SCAN_in_the_large_cell": -0.1}, "below_conduction_band_in_HSE06_eV": 2.18}]}, "Zn_i": {"stable_charges_in_HSE06": [2], "charge_transition_levels": []}}, "states": [{"method": "HSE06", "charge": 2, "stable_for_fermi_levels_eV": [0.0, 0.12], "net_spin_μB": 1, "structure": "One Zn lies between the sites, with 4 O at 1.92 to 2.25 Å, 1 N at 2.11 Å and 5 Zn at 2.48 to 2.65 Å. One N lies on a 4-fold site of O, with 5 Zn at 1.97 to 2.20 Å. Those two atoms are 2.11 Å apart. Of the host's other atoms, these have drawn together: O–Zn from 3.23 to 2.20 Å and Zn–Zn from 3.21 to 2.67 Å. Of the host's other atoms, these have drawn apart: O–Zn from 1.98 to 3.09 Å. Its largest moments, in μB, are 0.73 on N.", "energy_eV": {"HSE06": -3135.047}, "of_which_Kumagai_Oba_correction_eV": 0.958, "nearest_atoms": ["Zn -0.16 0.76 0.71", "N 0.16 -0.76 -0.71", "O -1.38 0.05 2.00", "Zn -1.66 -0.10 -1.07", "Zn 2.01 -0.04 -0.26", "Zn 0.19 -2.79 -0.23", "O 0.13 2.65 1.68", "Zn 0.21 -0.99 -2.89", "O -1.39 1.86 -0.80", "O 1.70 0.04 1.76", "Zn 0.24 3.00 -0.34", "Zn 0.19 -1.06 2.60", "Zn -1.57 1.95 2.62", "O 1.78 1.86 -0.80"], "next_state_found": {"method": "HSE06", "higher_by_eV": {"HSE06": 0.07}, "net_spin_μB": 1, "structure": "One N lies on a 4-fold site of O, with 5 Zn at 2.01 to 2.29 Å. One Zn lies between the sites, with 1 N at 2.01 Å, 5 O at 2.02 to 2.43 Å and 6 Zn at 2.43 to 2.68 Å. Those two atoms are 2.01 Å apart. Its largest moments, in μB, are 0.73 on N."}}, {"method": "HSE06", "charge": 1, "stable_for_fermi_levels_eV": [0.12, 2.53], "net_spin_μB": 0, "structure": "One N lies on a 4-fold site of O, with 5 Zn at 1.94 to 2.03 Å. One Zn lies between the sites, with 4 O at 1.91 to 2.32 Å, 1 N at 2.03 Å and 5 Zn at 2.43 to 2.71 Å. Those two atoms are 2.03 Å apart. Of the host's other atoms, these have drawn together: Zn–Zn from 3.21 to 2.64 Å, Zn–O from 3.23 to 2.23 Å and Zn–Zn from 3.21 to 2.65 Å. Of the host's other atoms, these have drawn apart: Zn–O from 1.98 to 3.19 Å.", "energy_eV": {"HSE06": -3134.927}, "of_which_Kumagai_Oba_correction_eV": 0.303, "nearest_atoms": ["N 0.52 0.49 -0.72", "Zn -0.52 -0.49 0.72", "O 0.56 -1.26 2.11", "Zn 0.86 -1.38 -1.07", "Zn 2.14 1.43 -0.12", "Zn -1.03 1.67 -0.34", "Zn 0.59 0.67 -2.73", "O -0.96 1.41 1.79", "O -2.45 -1.26 1.72", "O -0.98 -2.19 -0.78", "Zn -2.73 -1.32 -0.30", "Zn 0.73 0.68 2.67", "Zn -1.01 -2.37 2.62"], "next_state_found": {"method": "HSE06", "higher_by_eV": {"HSE06": 0.03}, "net_spin_μB": 0, "structure": "One Zn lies between the sites, with 1 N at 1.95 Å, 5 O at 2.00 to 2.51 Å and 6 Zn at 2.41 to 2.60 Å. One N lies on a 4-fold site of O, with 5 Zn at 1.95 to 2.02 Å. Those two atoms are 1.95 Å apart."}}], "search": {"charges_tried": [-1, 0, 1, 2, 3], "r2SCAN_relaxations_in_the_small_cell": 324, "r2SCAN_relaxations_in_the_main_cell": 21, "HSE06_relaxations": 9}, "host_crystal": {"lattice": "relaxed in r²SCAN", "primitive_cell_Å": ["3.2351 0.0000 0.0000", "-1.6176 2.8017 0.0000", "0.0000 0.0000 5.2112"], "atoms_Å": ["Zn 0.0000 1.8678 5.2096", "Zn 1.6176 0.9339 2.6040", "O 0.0000 1.8678 1.9767", "O 1.6176 0.9339 4.5823"], "static_permittivity_in_r2SCAN_xx_yy_zz": [8.8, 8.8, 9.7], "supercells": {"small": {"atoms": 72, "nearest_image_Å": 10}, "main": {"atoms": 140, "nearest_image_Å": 12.4, "matrix": [[2, 4, -1], [1, -3, -1], [-4, -3, -1]], "k_point": [0.23, -0.23, 0.25]}, "large": {"atoms": 280, "nearest_image_Å": 16}}}, "notes_on_the_results": {"notes_with_values_in_HSE06_unless_they_name_another_method": ["N_O(+3) has more of the host's atoms off their sites than at -1, so its further carriers may be held by the rearranged host as much as by the defect."]}, "run_times": ["search of many r²SCAN relaxations, four at a time, in the small cell, 8 runs (72 to 73 atoms): 750 to 1,339 s each on 16 vCPUs (AMD EPYC).", "r²SCAN relaxation, in the main cell, 22 runs: 40 to 387 s each on 8 vCPUs (AMD EPYC, Intel Xeon).", "HSE06 band edges, in the primitive cell (4 atoms): 8 s on 32 vCPUs (AMD EPYC).", "r²SCAN band edges, in the primitive cell, 2 runs (4 atoms): 5 to 10 s each on 32 vCPUs (AMD EPYC).", "HSE06 relaxation, in the main cell, 10 runs: 5 to 19 s each on one H100.", "r²SCAN relaxation, in the large cell: 57 s on 32 vCPUs (AMD EPYC).", "r²SCAN relaxation, in the large cell, 2 runs: 5 to 10 s each on one H100.", "PBE0 relaxation, in the main cell, 3 runs: 5 to 9 s each on one H100.", "PBE0 band edges, in the primitive cell (4 atoms): 7 s on 32 vCPUs (AMD EPYC)."]}